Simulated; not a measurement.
{"formula": "WMo2Fe", "space_group": "Cmmm", "property": "magnetic ground state among collinear orders", "method": {"name": "r²SCAN", "program": "dft", "known_error": "On metals of V to Ni other than oxides and halides in our tests, it told rightly whether a magnet has a net moment or is an antiferromagnet in 82 of 96, made strong magnets' net moments 14% too large on average, and gave moments to 13 of 22 that have no magnetic order. Its competing phases and elements may have used any of our builds. Put on one zero, their energies agreed within 0.13 meV per atom in nine of ten, but about one magnetic run in fifty ended in another state."}, "notes": ["The moments are spins alone, and a site's is that within a sphere whose radius is about 0.4 of its atom's shortest bond.", "The values with spin–orbit coupling rest on a further run, with no atom moved and the spins started along c. All the others leave it out.", "r²SCAN puts the magnetic metals Cr, Fe and Co too low in energy beside many of their compounds, so one that has been made can seem unstable, most of all where that element is among its competing phases.", "Plain r²SCAN's moments in the antiferromagnetic metals that we tested were about right where the measured ones are large, but 1 to 2 μB too high where those are about 2 μB or less. Plain r²SCAN also gives moments, small or large, to many metals that have no magnetic order."], "caution": "Some of these results are doubtful; see the notes after them.", "structure": {"cell": {"a": 3.152, "b": 4.341, "c": 8.679}, "sites": [["W", "2a", 0, 0, 0], ["Mo", "4l", 0, 0.5, 0.2597], ["Fe", "2d", 0, 0, 0.5]], "relaxed_in": "r²SCAN", "starting_structure": "a calculated one from the Alexandria database"}, "values": {"magnetic_order": "antiferromagnetic", "kind_of_order_is_decided_in_this_method": true, "net_moment_μB_per_formula_unit": 0.0, "site_moments_μB": {"Mo": [0.06, -0.06], "Fe": [2.77, -2.77]}, "with_spin_orbit": {"sizes_of_spin_moments_μB": {"Fe": 2.75}}, "without_it_on_the_same_k_points": {"sizes_of_spin_moments_μB": {"Fe": 2.76}}, "list_of_orders": [{"order": "the ground state's order (spins opposed in none of the Fe–Fe pairs at 2.69 Å and all at 8.66 Å)", "energy_meV_per_magnetic_atom": -28}, {"order": "spins opposed in none of the Fe–Fe pairs at 2.69 Å and half at 8.66 Å", "energy_meV_per_magnetic_atom": -12.9}, {"order": "parallel spins", "energy_meV_per_magnetic_atom": 0}, {"order": "spins opposed in 1/4 of the Fe–Fe pairs at 2.69 Å and all at 8.66 Å", "energy_meV_per_magnetic_atom": 85}, {"order": "spins opposed in all of the Fe–Fe pairs at 2.69 Å and none at 8.66 Å", "energy_meV_per_magnetic_atom": 246}]}, "ground_state": {"method": "r²SCAN", "program": "dft", "energy_above_hull_meV_per_atom": 91}, "notes_on_the_results": {"notes": ["By their coarse meshes of k-points, the list's energies can be several meV off.", "Spins are parallel out to 8.17 Å, and opposed in half of the Fe–Fe pairs at 8.68 Å and in all at 9.08 Å. The spins form alternating (001) layers, 8.7 Å apart.", "This is the lowest state found from 12 collinear starts. The list's distances and energies, per Fe, are from rougher runs with fewer k-points, on the structure relaxed from parallel spins. With the two compared states relaxed and with the full k-points, this state lies 25 meV per Fe below parallel spins. The list leaves out further states, from +157 up."]}}